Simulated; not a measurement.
{"formula": "CaNiVO(PO4)2", "space_group": "Pnma", "property": "electric field gradients and quadrupole couplings", "method": {"name": "r²SCAN+U (U = 2.4 eV on Ni and 1 eV on V)", "program": "our DFT code", "known_error": "In our tests on 74 crystals, none a known magnet or with a U, 83 quadrupole couplings lay typically 10% from the measured ones, but small ones can be far off, and in four salts with nearly degenerate d orbitals Fe's Mössbauer splittings were mostly 1.6 to 3 times too large."}, "notes": ["The gradients are for atoms at rest. Vzz is the tensor's principal value of largest size. A coupling is the size of eQVzz/h, for the isotope's tabulated quadrupole moment Q (Stone, IAEA, INDC(NDS)-0833, 2021). A site's number counts its element's sites in the structure's order.", "The gradient at Ni is less sure than the known error says. In our repeats of gradients over 0.3 × 10²¹ V/m² that passed our other checks, our DFT code's and VASP's sizes differed by over a quarter at 17 of 48 sites of Ni and 12 of 44 of Ir, against 4% of all others.", "The gradients are those of the magnetic state, whose order, uneven filling of the orbitals or slight distortion can give a site a gradient or an asymmetry that the structure's symmetry forbids. Where it makes a site's atoms differ, the largest is given. An NQR line leaves out the hyperfine field of that order, which would split it.", "The remaining notes are on the crystal's structure and ground state.", "In our tests on oxides, the gap in r²SCAN with a U missed measured ones by 0.5 eV on average, and was about as often too wide as too narrow.", "r²SCAN+U can choose the wrong magnetic order, or give one to a crystal that really has none."], "caution": "Some of these results are doubtful; see the notes after them.", "values": {"sites": {"Ca": {"Vzz_1e21_V_per_m2": -1.98, "asymmetry": 0.95, "isotope": "43Ca", "quadrupole_coupling_size_MHz": 1.96, "highest_NQR_line_MHz": 0.379}, "Ni": {"Vzz_1e21_V_per_m2": 5.24, "asymmetry": 0.13, "isotope": "61Ni", "quadrupole_coupling_size_MHz": 20.5, "highest_NQR_line_MHz": 10.3}, "V": {"Vzz_1e21_V_per_m2": 4.17, "asymmetry": 0.97, "Vzz_axis": "towards a neighbouring O", "isotope": "51V", "quadrupole_coupling_size_MHz": 5.24, "highest_NQR_line_MHz": 1.01}, "P1": {"Vzz_1e21_V_per_m2": 1.68, "asymmetry": 0.35}, "P2": {"Vzz_1e21_V_per_m2": -0.64, "asymmetry": 0.97}, "O1": {"Vzz_1e21_V_per_m2": 10.3, "asymmetry": 0.17, "isotope": "17O", "quadrupole_coupling_size_MHz": 6.39, "highest_NQR_line_MHz": 1.91}, "O2": {"Vzz_1e21_V_per_m2": -3.74, "asymmetry": 0.43, "isotope": "17O", "quadrupole_coupling_size_MHz": 2.32, "highest_NQR_line_MHz": 0.673}, "O3": {"Vzz_1e21_V_per_m2": 7.75, "asymmetry": 0.77, "isotope": "17O", "quadrupole_coupling_size_MHz": 4.79, "highest_NQR_line_MHz": 1.32}, "O4": {"Vzz_1e21_V_per_m2": 7.48, "asymmetry": 0.82, "isotope": "17O", "quadrupole_coupling_size_MHz": 4.63, "highest_NQR_line_MHz": 1.26}, "O5": {"Vzz_1e21_V_per_m2": -8.27, "asymmetry": 0.98, "isotope": "17O", "quadrupole_coupling_size_MHz": 5.12, "highest_NQR_line_MHz": 1.36}, "O6": {"Vzz_1e21_V_per_m2": 8.74, "asymmetry": 0.37, "isotope": "17O", "quadrupole_coupling_size_MHz": 5.41, "highest_NQR_line_MHz": 1.58}, "O7": {"Vzz_1e21_V_per_m2": 9.23, "asymmetry": 0.42, "isotope": "17O", "quadrupole_coupling_size_MHz": 5.72, "highest_NQR_line_MHz": 1.66}}}, "structure": {"cell": {"a": 14.109, "b": 6.402, "c": 7.348}, "sites": [["Ca", "4c", 0.219, 0.25, 0.1212], ["Ni", "4a", 0, 0, 0], ["V", "4c", 0.1179, 0.25, 0.656], ["P", "4c", 0.3095, 0.25, 0.6173], ["P", "4c", 0.4366, 0.25, 0.1465], ["O", "4c", 0.0132, 0.25, 0.4969], ["O", "4c", 0.0631, 0.25, 0.8581], ["O", "4c", 0.2322, 0.25, 0.4655], ["O", "4c", 0.2461, 0.25, 0.7906], ["O", "4c", 0.4835, 0.25, 0.3342], ["O", "8d", 0.1302, 0.5519, 0.1115], ["O", "8d", 0.1308, 0.5608, 0.6299]], "relaxed_in": "r²SCAN+U (U = 2.4 eV on Ni and 1 eV on V)", "starting_structure": "a measured one from the Crystallography Open Database"}, "ground_state": {"method": "r²SCAN+U", "program": "our DFT code", "energy_above_hull_meV_per_atom": 0, "magnetic_order": "antiferromagnetic"}, "notes_on_the_results": {"notes": ["By Löwdin's projections, V's d orbitals hold 3.13 electrons, and dxy + dx²−y² − (dxz + dyz)/2 − dz² is +0.43, with z along the axis of Vzz. These counts move charge from anions to cations, so they compare only between sites with like neighbours, and to about 0.03 electron. A positive imbalance makes Vzz more positive, but uneven p orbitals, which aren't counted, often outweigh it.", "Where the asymmetry is near 1, Vzz's sign and axis say little.", "The remaining notes are on the crystal's structure and ground state.", "The electrons with a U may settle in several states, and this is the lowest that a search found in this cell."]}, "run_times": {"this_property": ["Our DFT code, r²SCAN+U single point with electric field gradients (112 atoms, 32 k-points, spin-polarised): 8.8 min on 16 vCPUs (AMD EPYC).", "Our DFT code, r²SCAN+U single point (112 atoms, 32 k-points, spin-polarised): 5.2 min on 32 vCPUs (AMD EPYC).", "Together these used 5.1 vCPU-hours."]}}